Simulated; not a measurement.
{"formula": "Gd3ScO6", "space_group": "Cmc2_1", "property": "relaxed structure and formation energy", "method": {"name": "r²SCAN", "program": "dft", "known_error": "On oxides and halides in our tests, it missed measured formation enthalpies by 0.07 eV per atom and volumes by 1% on average. Its competing phases and elements may have used any of our builds. Put on one zero, their energies agreed within 0.13 meV per atom in nine of ten, but about one magnetic run in fifty ended in another state."}, "notes": ["A learned potential took the relaxation's first steps, and DFT finished it. No distortion of lower symmetry was looked for, except any that an order of spins or orbitals brings, so the crystal may be unstable against one.", "The hull is built from a list of measured and predicted phases of these elements, in the same method. Most of those were relaxed by a learned potential and then loosely by DFT, which in a few left the potential's cell as it was.", "In our tests the cohesive energies of 22 transition metals missed by 0.4 eV per atom on average, and a compound carries its elements' errors in proportion.", "A label such as Gd1 counts that element's sites, in the structure's order.", "The formation energy is relative to ferromagnetic hcp Gd, hcp Sc (ferromagnetic in r²SCAN, unlike the real metal; the moments lower that metal by about 40 meV per Sc atom) and O₂ molecules.", "The gap in r²SCAN is typically 20 to 30% too narrow, by our tests.", "r²SCAN can choose the wrong magnetic order, or give one to a crystal that really has none."], "caution": "Some of these results are doubtful; see the notes after them.", "values": {"formation_energy_eV_per_atom": -3.705, "energy_above_hull_meV_per_atom": 58, "cohesive_energy_eV_per_atom": 7.02, "band_gap_eV": 4.05, "gap_is_direct": true, "least_direct_gap_eV": 4.05, "density_g_per_cm3": 7.23, "volume_Å3_per_atom": 14.06, "magnetic_order": "antiferromagnetic", "kind_of_order_is_decided_in_this_method": false, "net_moment_μB_per_formula_unit": 0.0, "dimensions_of_bonding": 3, "is_polar": true, "nearest_neighbours_Å": {"Sc–O": 1.97, "Gd–O": 2.27}, "neighbours": {"Gd1": "7 O at 2.31 to 2.59 Å", "Gd2": "7 O (6 at 2.27 to 2.45 and 1 at 2.77 Å)", "Sc": "5 O (4 at 1.97 to 2.14 and 1 at 2.40 Å)", "O1 and O3": "1 Sc at 1.97 to 2.03 Å and 3 Gd at 2.28 to 2.59 Å", "O2": "2 Sc at 2.14 and 2.40 Å and 4 Gd (2 at 2.45 and 2 at 2.77 Å)", "O4": "4 Gd at 2.27 to 2.33 Å"}, "shortest_distances_of_other_pairs_Å": {"Gd–Sc": 3.3, "Gd–Gd": 3.61}, "lowest_mixture_of_other_formulas": [{"formula": "Gd2O3", "space_group": "Ia-3", "share_of_atoms": 0.5, "formation_energy_eV_per_atom": -3.722, "structure_is_from": "the Materials Project"}, {"formula": "GdScO3", "space_group": "Pnma", "share_of_atoms": 0.5, "formation_energy_eV_per_atom": -3.801, "structure_is_from": "the Materials Project"}], "energy_above_that_mixture_meV_per_atom": 56}, "structure": {"cell": {"a": 9.063, "b": 11.091, "c": 5.597}, "sites": [["Gd", "4a", 0, 0.1033, 0], ["Gd", "8b", 0.1993, 0.3877, 0.0514], ["Sc", "4a", 0, 0.3392, 0.5671], ["O", "4a", 0, 0.2777, 0.2264], ["O", "4a", 0, 0.4827, 0.8234], ["O", "8b", 0.1548, 0.25, 0.7412], ["O", "8b", 0.1599, 0.0135, 0.2743]], "relaxed_in": "r²SCAN", "before_relaxation": {"source": "a calculated one from the Open Quantum Materials Database", "space_group": "Cmc2_1", "cell": {"a": 8.982, "b": 11.036, "c": 5.566}, "sites": [["Gd", "4a", 0, 0.1028, 0], ["Gd", "8b", 0.1975, 0.3885, 0.0541], ["Sc", "4a", 0, 0.3364, 0.5688], ["O", "4a", 0, 0.2766, 0.226], ["O", "4a", 0, 0.4834, 0.818], ["O", "8b", 0.156, 0.2479, 0.7469], ["O", "8b", 0.1604, 0.0147, 0.2754]]}}, "notes_on_the_results": {"notes": ["Through its 7 O, Gd1 shares edges with 8 Gd and 1 Sc, and corners with 2 Gd and 1 Sc. Through its 7 O, Gd2 shares a face with 1 Gd, edges with 5 Gd and 3 Sc, and corners with 5 Gd and 1 Sc. Through its 5 O, Sc shares edges with 7 Gd, and corners with 3 Gd and 2 Sc (Sc–O–Sc 173°).", "The crystal lies 58 meV per atom above another structure of this formula, one built by analogy with a form of Ho₃ScO₆, in space group R-3. That structure has a formation energy of −3.763 eV per atom and 14.7 Å³ per atom, and is listed with 20 atoms in its primitive cell. On its own mesh of k-points, that structure's gap is 4.6 eV in r²SCAN (a full calculation may find another magnetic order, and a gap that differs by about 1 eV).", "The relaxed crystal is itself among the listed phases, one built by analogy.", "The magnetic order is undecided, since the lowest states are too close to rank with confidence.", "The gap depends on the order: in r²SCAN and on the same k-points, another state, with a net moment of 7.0 μB per formula unit, has a gap that is 0.08 eV narrower.", "The band gap is direct, at the zone-boundary point k = (0, 1, 0). Here k is in the reciprocal axes of the conventional cell."]}, "run_times": {"relaxation_and_ground_state": ["The learned potential PET-OMat, first guess at the structure, which DFT may not use (20 atoms): 9 s on 4 vCPUs (AMD EPYC).", "r²SCAN single point, 17 runs (spin-polarised): from 27 s (20 atoms, 36 k-points) to 3.2 min (20 atoms, 128 k-points) on 4 vCPUs, summing to 17 min.", "r²SCAN single point, 6 runs (20 atoms, 36 k-points, spin-polarised, light settings): 11 to 14 s each on 16 vCPUs (AMD EPYC), summing to 73 s.", "r²SCAN relaxation (20 atoms, 36 k-points, spin-polarised, 5 steps): 2.6 min on 4 vCPUs (AMD EPYC 7R13).", "r²SCAN single point with band energies (20 atoms, 128 k-points, bands at 77 k-points, spin-polarised): 46 s on 16 vCPUs (AMD EPYC).", "r²SCAN single point with band energies (20 atoms, 128 k-points, bands at 5 k-points, spin-polarised): 2.0 min on 4 vCPUs (Intel Xeon 6975P-C).", "Together these used 2.0 vCPU-hours."]}}